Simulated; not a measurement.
{"formula": "NbCoAu", "space_group": "Cmcm", "property": "altermagnetism and spin splitting", "method": {"name": "r²SCAN", "program": "dft", "known_error": "Its classing of a given order agreed with a second analysis for all 137 antiferromagnets in our tests, so it is as sure as the calculated order and structure."}, "notes": ["The values leave out spin–orbit coupling.", "The remaining notes are on the crystal's structure and ground state.", "r²SCAN puts the magnetic metals Cr, Fe and Co too low in energy beside many of their compounds, so one that has been made can seem unstable, most of all where that element is among its competing phases.", "A non-collinear magnetic order, of which none was calculated, may be lower.", "r²SCAN can give a metal moments that are too large, or that the real one lacks, and can choose the wrong order."], "caution": "The crystal's structure or ground state is in some doubt; see the notes after the results.", "structure": {"cell": {"a": 3.044, "b": 15.667, "c": 3.87}, "sites": [["Nb", "4c", 0, 0.0967, 0.25], ["Co", "4c", 0, 0.4583, 0.25], ["Au", "4c", 0, 0.2953, 0.25]], "relaxed_in": "r²SCAN", "starting_structure": "a calculated one from the Alexandria database"}, "values": {"is_altermagnet": false, "largest_spin_moment_within_a_sphere_μB": 1.27}, "ground_state": {"method": "r²SCAN", "program": "dft", "energy_above_hull_meV_per_atom": 53, "magnetic_order": "antiferromagnetic"}, "notes_on_the_results": {"notes": ["In the calculated order, spins are opposed in half of the Co–Co pairs at 2.33 Å and in none at 3.04 Å. The real crystal's pattern can be another.", "It isn't an altermagnet, since a translation takes one spin's atoms to the other's, which makes the two spins' bands the same at every k-point. None of the orders that were searched is one.", "The remaining notes are on the crystal's structure and ground state.", "In its magnetic order, a distortion strains the crystal by up to 1.0% and shifts atoms by up to 0.04 Å, which is averaged out in the structure that is given."]}}